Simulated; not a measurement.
{"formula": "Tl2BaTcI8", "space_group": "P-1", "property": "orbital make-up of the electronic states", "method": {"name": "r²SCAN+rVV10, with Löwdin's projections of the states", "program": "our DFT code", "known_error": "In our tests on 61 crystals, our DFT code and VASP agreed within 0.05 eV on a centre and 1 point on a share nine times in ten, but another choice of orbitals often changes a share by 10 to 60% of itself, and typically moves a centre by 0.1 eV, or by 0.3 for an early metal's d and 0.7 for a metal's p."}, "notes": ["Our DFT code projects the states on free atoms' orbitals, made orthogonal by Löwdin's method, and our own script averages over energy, so counts and shares are approximate.", "A shell's centre is the mean energy of the middle 80% of its filled states, over all its element's atoms, and its marks are the means around their 10% and 90% points. Its count includes its share of the bonds, so a formally empty shell has one too.", "The shares of the highest filled and the lowest empty state are means over any states that are degenerate with them. Those within 0.3 eV can differ, since a flatter band nearby can outweigh that state.", "The rest of the states lies in shells that aren't named, such as most elements' outer s, or in no orbital, as between the atoms. Most metals' empty p shells aren't projected on, so their neighbours' counts and shares take in part of that weight.", "The empty d shell of Ba is projected on for the shares, and not for the counts.", "The d shell of Ba is wide enough to take in part of the neighbours' states, so its weight in the filled states can be too high.", "These states are calculated without spin–orbit coupling, which would split Ba 5p, I 5p and Tl 6p.", "The remaining notes are on the crystal's structure and ground state.", "Without a U, the gap in r²SCAN+rVV10 of a compound with moments on an open d shell can be several times too narrow.", "r²SCAN+rVV10 can choose the wrong magnetic order, or give one to a crystal that really has none."], "caution": "The crystal's structure or ground state is in some doubt; see the notes after the results.", "values": {"filled_shells": {"Tl 6s": {"electrons_per_atom": 2.0, "centre_eV": -4.05, "lower_mark_eV": -5.1, "upper_mark_eV": -0.4}, "Tl 6p": {"electrons_per_atom": 1.0, "centre_eV": null, "lower_mark_eV": null, "upper_mark_eV": -0.9}, "Ba 5p": {"electrons_per_atom": 6.0, "centre_eV": -13.08, "lower_mark_eV": -13.3, "upper_mark_eV": -12.2}, "Tc 4d": {"electrons_per_atom": 5.6, "centre_eV": -3.02, "lower_mark_eV": -4.0, "upper_mark_eV": -1.0}, "I 5p": {"electrons_per_atom": 5.3, "centre_eV": -1.9, "lower_mark_eV": -3.9, "upper_mark_eV": -0.6}}, "shares_within_0.3_eV_of_the_valence_band_top_percent": {"I 5p": 77, "Tl 6s": 15, "Tc 4d": 5, "Tl 6p": 1, "Ba 5d": 1, "the rest": 1}, "shares_within_0.3_eV_of_the_conduction_band_bottom_percent": {"Tc 4d": 73, "I 5p": 20, "Tl 6p": 2, "Tl 6s": 1, "Ba 5d": 1, "the rest": 3}, "shares_of_the_highest_filled_state_percent": {"I 5p": 76, "Tl 6s": 16, "Tc 4d": 5, "Tl 6p": 1, "Ba 5d": 1, "the rest": 1}, "shares_of_the_lowest_empty_state_percent": {"Tc 4d": 76, "I 5p": 15, "Ba 5d": 2, "Tl 6p": 1, "the rest": 5}}, "structure": {"cell": {"a": 6.892, "b": 8.242, "c": 9.341, "alpha": 78.41, "beta": 70.96, "gamma": 78.6}, "sites": [["Tl", "2i", 0.3871, 0.4622, 0.7771], ["Ba", "1a", 0, 0, 0], ["Tc", "1f", 0.5, 0, 0.5], ["I", "2i", 0.1524, 0.8472, 0.64], ["I", "2i", 0.1633, 0.596, 0.1131], ["I", "2i", 0.2619, 0.3027, 0.4974], ["I", "2i", 0.4697, 0.9818, 0.2135]], "relaxed_in": "r²SCAN+rVV10", "starting_structure": "a calculated one from the Alexandria database"}, "ground_state": {"method": "r²SCAN+rVV10", "program": "our DFT code", "energy_above_hull_meV_per_atom": 51, "magnetic_order": "antiferromagnetic"}, "notes_on_the_results": {"notes": ["Part of Tl 6p lies far down, among the s bands, which pull its lower mark down to −12.2 eV, and can pull its centre too, which comes out at −3.65 eV, so neither is given as a value.", "Energies are from the valence-band top, and states are counted down to −12 eV, or −17 for Tl 6s, Tl 6p, Ba 5p and I 5p. A shell may have gaps between its marks, so its centre is a mean and needn't be a level. Weight in a distant band can pull a mark far out, and the centre too.", "The highest energy at which Ba 5p holds most of the states is −13.10 eV, and the next band begins 0.05 eV above that.", "The remaining notes are on the crystal's structure and ground state.", "The crystal's strongest bonds, judged by their lengths, formed layers before its relaxation, and now form a three-dimensional network."]}, "run_times": {"this_property": ["Our DFT code, r²SCAN+rVV10 single point with density of states, 2 runs (24 atoms, 48 k-points, 245-point k-mesh for the density of states, spin-polarised): 8.1 to 8.2 min each on 16 vCPUs (Intel Xeon).", "Of these, the runs added for the analysis of the shells (methods run: r²SCAN+rVV10) used 2.2 vCPU-hours.", "Of these, the runs added for the analysis of the band edges (methods run: r²SCAN+rVV10) used 2.2 vCPU-hours.", "A calculation may also rest on runs that weren't added for it."]}}